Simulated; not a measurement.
{"formula": "Na3Sr7Pt2", "space_group": "Cmmm", "property": "plasma frequency and Fermi velocity", "method": {"name": "r²SCAN", "program": "The DFT code and BoltzTraP2 26.3.1", "known_error": "In our tests on 28 metals, its plasma frequencies missed the measured ones by 13% in the median and were mostly too high, most of all in the magnets Fe and FeSn, at 1.7 and 2.6 times the measured."}, "notes": ["BoltzTraP2 interpolated the bands from 546 irreducible k-points. The sums over the Fermi surface are at 300 K, without spin–orbit coupling. The plasma frequency is Drude's, unscreened. All electrons are taken to have one mean free path λ, which isn't calculated. Correlations that make electrons heavier are left out."], "values": {"plasma_frequency_eV": 2.76, "rms_fermi_velocity_1e5_m_per_s": 5.17, "resistivity_times_mean_free_path_1e-16_ohm_m2": 34.3, "lowest_plasma_frequency_eV": 2.33, "highest_plasma_frequency_eV": 3.07, "resistivity_times_mean_free_path_along_best_axis_1e-16_ohm_m2": 27.3, "resistivity_times_mean_free_path_along_worst_axis_1e-16_ohm_m2": 48.5}, "structure": {"cell": {"a": 5.979, "b": 29.781, "c": 5.981}, "sites": [["Na", "2a", 0, 0, 0], ["Na", "4i", 0, 0.2041, 0], ["Sr", "2c", 0.5, 0, 0.5], ["Sr", "4i", 0, 0.3993, 0], ["Sr", "4j", 0, 0.102, 0.5], ["Sr", "4j", 0, 0.3004, 0.5], ["Pt", "4j", 0, 0.3991, 0.5]], "relaxed_in": "r²SCAN", "starting_structure": "a calculated one from the Alexandria database"}, "ground_state": {"method": "r²SCAN", "program": "dft", "energy_above_hull_meV_per_atom": 10, "magnetic_order": "none"}, "notes_on_the_results": {"notes": ["The plasma frequency is 3.07 eV along c, 2.83 along a and 2.33 along b, with a root mean square of 2.76. On their own k-mesh, these sums have 0.48 states per eV and atom at the Fermi level.", "The resistivity times λ is 27.3 × 10⁻¹⁶ Ω m² along c, 33.2 along a and 48.5 along b, with a harmonic mean of 34.3."]}, "run_times": {"this_property": ["r²SCAN single point with band energies, 7 runs (12 atoms, 80 k-points): from 21 s (bands at 43 k-points) to 66 s (bands at 320 k-points) on 16 vCPUs (Intel Xeon), summing to 4.9 min.", "BoltzTraP2, band interpolation and Boltzmann transport, 4 runs (12 atoms, 8 bands): from 2 s (85 irreducible k-points) to 6 s (546 irreducible k-points) on 4 vCPUs (AMD EPYC), summing to 16 s.", "Together these used 80 vCPU-minutes."]}}